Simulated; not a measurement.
{"fragment": "MoCl3", "formula": "MoCl3", "face": "Mo(110)", "about": "Part of a network of reactions for the thermal atomic layer deposition of Mo on itself. The slab was cut from the crystal at rev-vdW-DF2's lattice (a = 3.149 Å), and is 6.7 Å thick, with its lowest 50% of atoms held. In rev-vdW-DF2's tests of this slab with Cl, CO and an adatom, a finer k-mesh than the energies' moved an energy of adsorption by up to 0.03 eV (1.5%), a wider cell (where the site was the same) by 0.02 eV (0.8%), and more held layers by 0.02 eV (0.9%), where the percentages are of those energies' mean size. ", "method": "Plane-wave PAW DFT. rev-vdW-DF2 made the structures and vibrations, from starts that learned potentials proposed, and r²SCAN+rVV10, optB88-vdW and RPBE are single points on those structures. optB88-vdW is close kin to rev-vdW-DF2, so their agreement shows little, and RPBE has no dispersion, so it binds large fragments too weakly. A star marks what is adsorbed. Each fragment is alone in its cell on a clean face, where a film that grows is crowded and rough. Energies are electronic, with no zero-point energy unless they say so. The slab is Mo64, with its lowest 32 atoms held, in a cell of 1.12 nm² by 25 Å, with a dipole correction. Its k-mesh is 2×2 shifted for structures and 3×3 for energies, which are extrapolated from a Gaussian smearing of 0.2 eV. Each energy had a search for lower electronic states. rev-vdW-DF2's also tested for a magnet, and the other methods have spin only where it found one. Free molecules and solids were relaxed in rev-vdW-DF2 too, in cells and meshes of their own, and each method has one cutoff for them and the slab. Atoms count as bonded within 1.22 times the sum of their covalent radii plus 0.1 Å, and hollows of different stacking aren't told apart. Wavenumbers are with the slab held still, so by the reduced mass the stretch of a bond to one of its atoms is too low, by up to about half where that atom is much the lighter.", "search": "The learned potential PET-MAD relaxed 56 starts, which were made by docking it at random sites. It then tried 32 changes to the lowest. Another learned potential relaxed 96 more starts. DFT relaxed 5 of the proposed structures.", "known_errors": ["Against 9 binding energies of H, O and small molecules on Ru, Rh and Ir, derived from measurements, the mean absolute error was 0.33 eV (29% of the mean size) in rev-vdW-DF2, 0.49 (43%) in r²SCAN+rVV10, 0.33 (29%) in optB88-vdW and 0.29 (25%) in RPBE. In rev-vdW-DF2, all of them were too strong. RPBE's error is mostly that of NH₃ and two alkanes, which it binds too weakly or not at all. In rev-vdW-DF2, 7 differences between them of over 0.2 eV (0.61 on average) were 25% off, and 100% had the right sign. So rev-vdW-DF2 missed our pass mark (0.2 eV and 25%, with differences under 50% off and 85% right in sign). Trends between faces are barely tested. No measured case had a halogen, a precursor or a large ligand, or was on Mo or a compound.", "In all 26 whole reactions that were checked against tabulated enthalpies (of metal halides, carbonyls and RuO₄), all four methods put the way from the gaseous precursor to the film too far uphill, by a mean 1.6 to 1.9 eV a molecule (47% to 57% of the mean size). Their spread doesn't show this error, and how it's shared among the steps is unknown.", "A random 75 early fragments were searched again, about three times as hard and from another seed. In rev-vdW-DF2 that found a state over 0.1 eV lower (3% of a mean formation energy) in 6 of them, by at most 0.8 eV. The larger ones among them had had about 50 to 65 starts on PET-MAD, where later ones have 112."], "first_starts_that_became_something_else_on_PET-MAD": {"MoCl2* + Cl*": 46, "MoCl* + 2 Cl*": 3}, "adsorption_energy_eV": {"reaction": "MoCl3(g) → MoCl3*", "unpaired_electrons_in_the_gas": 3, "rev-vdW-DF2": -4.92, "r²SCAN+rVV10": -4.88, "optB88-vdW": -4.83, "RPBE": -3.21, "range": "1.71 eV, 38% of their mean size (0.09 eV without RPBE)", "signs": "agree"}, "formation_energy_eV": {"reaction": "Mo(solid) + 3 HCl(g) → MoCl3* + 1.5 H2(g)", "rev-vdW-DF2": -3.84, "r²SCAN+rVV10": -4.19, "optB88-vdW": -4.04, "RPBE": -2.63, "range": "1.56 eV, 42% of their mean size (0.35 eV without RPBE)", "signs": "agree"}, "desorption": {"about": "Whole, by detailed balance with an ideal gas, assuming that every collision sticks with no barrier, on 15 sites a nm². It may react sooner. The adsorbate's atoms vibrate harmonically on a rigid slab, with imaginary modes and those under 50 cm⁻¹ raised to that, which understates the entropy of what is loosely bound.", "°C": [200, 300, 400], "rev-vdW-DF2_zero_point_change_on_adsorbing_eV": 0.03, "free_energy_of_adsorption_at_10_Pa_eV": {"rev-vdW-DF2": [-3.48, -3.19, -2.9], "r²SCAN+rVV10": [-3.43, -3.14, -2.86], "optB88-vdW": [-3.38, -3.09, -2.81], "RPBE": [-1.76, -1.47, -1.18]}, "log10_rate_constant_per_s": {"rev-vdW-DF2": [-33.3, -24.3, -18.1], "r²SCAN+rVV10": [-32.8, -23.9, -17.7], "optB88-vdW": [-32.3, -23.5, -17.4], "RPBE": [-15.0, -9.2, -5.2], "range": [18.3, 15.1, 12.9], "range_without_RPBE": [1.0, 0.8, 0.7]}}, "in_rev-vdW-DF2": {"bonded": "Mo to 3 Mo; Cl to 2 Mo (×2)", "bonds_to_the_slab_Å": {"Mo1–Mo(s)": [2.41, 2.69, 2.69], "Cl2–Mo(s)": [2.5, 2.6], "Cl4–Mo(s)": [2.5, 2.6]}, "own_bonds_Å": {"Mo1–Cl2": 2.52, "Mo1–Cl3": 2.34, "Mo1–Cl4": 2.52}, "bader_charge_e": -0.98, "bader_charges_e": {"Mo1": 0.73, "Cl2": -0.58, "Cl3": -0.56, "Cl4": -0.58}, "work_function_eV": {"clean": 4.84, "with_it": 5.31}, "d_band_centre_of_the_bonded_atoms_when_clean_eV": -0.21, "largest_move_of_a_slab_atom_Å": 0.09, "wavenumbers_cm-1": "35 51 90 126 133 134 179 194 196 244 248 346", "structure_Å": "Mo1 0.00 0.00 1.98; Cl2 1.47 2.04 2.16; Cl3 -1.05 0.74 3.94; Cl4 -1.43 -2.06 2.16; Mo(s) -0.11 -1.86 0.04; Mo(s) -1.14 0.81 0.02; Mo(s) 1.72 0.73 0.04; Mo(s) 0.67 3.35 0.06; Mo(s) -2.94 -1.75 0.06"}, "doubts": ["Some of these results are doubtful; see the notes after them."], "notes_on_the_results": {"doubts": ["In DFT 4 of its 5 starts didn't stay whole, and the lowest of those became MoCl2* + Cl*, so this minimum may be a high and short-lived one, whose energy is no guide to how strongly the face binds it."]}, "run_times": ["a search for a fragment's poses with the learned potential PET-MAD (68 atoms): 135 s on 16 vCPUs (AMD EPYC).", "relaxations with a learned potential, and not DFT (68 atoms): 12 s on one shared H100.", "rev-vdW-DF2 relaxation of a slab, 6 runs (64 to 68 atoms): 29 to 259 s each on 16 vCPUs (AMD EPYC).", "rev-vdW-DF2 single point on a slab, with a search for lower electronic states, 3 runs (64 to 68 atoms): 20 to 281 s each on 16 vCPUs (AMD EPYC).", "r²SCAN+rVV10 single point on a slab, with a search for lower electronic states, 2 runs (64 to 68 atoms): 111 to 166 s each on 16 vCPUs (AMD EPYC).", "optB88-vdW single point on a slab, with a search for lower electronic states, 2 runs (64 to 68 atoms): 41 to 44 s each on 16 vCPUs (AMD EPYC).", "RPBE single point on a slab, with a search for lower electronic states, 2 runs (64 to 68 atoms): 33 to 45 s each on 16 vCPUs (AMD EPYC).", "rev-vdW-DF2 force constants of an adsorbate by finite differences in the DFT code (68 atoms): 273 s on 16 vCPUs (AMD EPYC)."]}